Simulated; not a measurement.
{"formula": "IrPtZnGa", "space_group": "F-43m", "property": "relaxed structure and formation energy", "method": {"name": "r²SCAN", "program": "our DFT code", "known_error": "On alloys and other crystals with few anions or none in our tests, it missed measured formation enthalpies by 0.05 eV per atom and volumes by 1.5% on average. Its competing phases and elements may have used any of our builds. Put on one zero, their energies agreed within 0.13 meV per atom in nine of ten, but about one magnetic run in fifty ended in another state."}, "notes": ["A learned potential took the relaxation's first steps, and DFT finished it. No distortion of lower symmetry was looked for, except any that an order of spins or orbitals brings, so the crystal may be unstable against one.", "The values with spin–orbit coupling rest on a further run, with no atom moved. All the others leave it out. In our tests on six compounds, our DFT code and VASP differed by 0.01 eV per atom on average in the coupling's effect on the formation energy.", "The hull is built from a list of measured and predicted phases of these elements, in the same method. Most of those were relaxed by a learned potential and then loosely by DFT, which in a few left the potential's cell as it was.", "In our tests the cohesive energies of 22 transition metals missed by 0.4 eV per atom on average, and a compound carries its elements' errors in proportion.", "The states at the Fermi level are averaged over about 0.1 eV.", "The formation energy is relative to fcc Ir, fcc Pt, hcp Zn and α-Ga.", "Our list of phases has no other structure of this formula, so none was compared."], "structure": {"cell": {"a": 6.07}, "sites": [["Ir", "4a", 0, 0, 0], ["Pt", "4b", 0.5, 0.5, 0.5], ["Zn", "4c", 0.25, 0.25, 0.25], ["Ga", "4d", 0.75, 0.75, 0.75]], "relaxed_in": "r²SCAN", "before_relaxation": {"source": "a calculated one from the Alexandria database", "space_group": "F-43m", "cell": {"a": 6.134}, "sites": [["Ir", "4a", 0, 0, 0], ["Pt", "4b", 0.5, 0.5, 0.5], ["Zn", "4c", 0.25, 0.25, 0.25], ["Ga", "4d", 0.75, 0.75, 0.75]]}}, "values": {"formation_energy_eV_per_atom": -0.464, "energy_above_hull_meV_per_atom": 85, "cohesive_energy_eV_per_atom": 4.74, "band_gap_eV": 0.0, "states_at_fermi_level_per_eV_per_atom": 0.45, "unenhanced_sommerfeld_coefficient_mJ_per_K2_per_mol_of_atoms": 1.06, "density_g_per_cm3": 15.51, "volume_Å3_per_atom": 13.98, "magnetic_order": "none", "formation_energy_with_spin_orbit_eV_per_atom": -0.436, "band_gap_with_spin_orbit_eV": 0.0, "states_at_fermi_level_with_spin_orbit_per_eV_per_atom": 0.43, "dimensions_of_bonding": 3, "is_polar": false, "nearest_neighbours_Å": {"Ir–Ga": 2.63, "Ir–Zn": 2.63, "Pt–Zn": 2.63}, "neighbours": {"Ir": "4 Zn at 2.63 Å, 4 Ga at 2.63 Å and 6 Pt at 3.04 Å", "Pt": "4 Zn at 2.63 Å, 4 Ga at 2.63 Å and 6 Ir at 3.04 Å", "Zn": "4 Ir at 2.63 Å, 4 Pt at 2.63 Å and 6 Ga at 3.04 Å", "Ga": "4 Ir at 2.63 Å, 4 Pt at 2.63 Å and 6 Zn at 3.04 Å"}, "lowest_mixture_of_other_formulas": [{"formula": "Ir4ZnGa3", "space_group": "P4/mmm", "share_of_atoms": 0.5, "formation_energy_eV_per_atom": -0.448, "structure_is_from": "Alexandria"}, {"formula": "PtZn", "space_group": "P4/mmm", "share_of_atoms": 0.375, "formation_energy_eV_per_atom": -0.632, "structure_is_from": "the Materials Project"}, {"formula": "PtGa", "space_group": "P6_3/mmc", "share_of_atoms": 0.125, "formation_energy_eV_per_atom": -0.708, "structure_is_from": "Alexandria"}], "energy_above_that_mixture_meV_per_atom": 85}, "notes_on_the_results": {"notes": ["No lower state came from starting with parallel or opposed spins."]}, "run_times": {"relaxation_and_ground_state": ["The learned potential PET-MAD, first guess at the structure, which DFT may not use (4 atoms): 14 s on 4 vCPUs (AMD EPYC).", "Our DFT code, r²SCAN single point, 7 runs: from 6 s (4 atoms, 8×8×8 k-mesh, light settings) to 19 s (8 atoms, 256 k-points, spin-polarised, light settings) on 4 vCPUs (Intel Xeon), summing to 1.7 min.", "Our DFT code, r²SCAN relaxation, 2 runs (4 atoms): 23 s (9×9×9 k-mesh, 6 steps) and 23 s (16×16×16 k-mesh, 4 steps) on 4 vCPUs (Intel Xeon).", "Our DFT code, r²SCAN single point with band energies (4 atoms, 9×9×9 k-mesh, bands at 132 k-points): 13 s on 4 vCPUs (Intel Xeon).", "Our DFT code, r²SCAN single point with density of states (4 atoms, 14×14×14 k-mesh): 16 s on 4 vCPUs (Intel Xeon).", "Our DFT code, r²SCAN+SOC single point with density of states (4 atoms, 14×14×14 k-mesh): 20 s on 16 vCPUs (Intel Xeon).", "Together these used 18 vCPU-minutes."]}}